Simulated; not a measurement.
{"conductor": "Re (hcp)", "space_group": "P6_3/mmc (194)", "shape": "a free-standing wire along [0001]", "atoms_in_the_bare_cut's_repeat": "Re37", "nominal_diameter_nm_at_r²SCAN's_lattice": 1.25, "series": ["The wires of Re (hcp) along [0001]", "Conductors' bare wires of about 1.25 nm in diameter"], "about": "The ballistic conductance counts the channels that are open along the current, with the atoms at rest. It's the most that this perfect periodic structure could pass, with ideal contacts, and isn't a resistivity: a real line conducts far less once it's longer than a mean free path, and roughness can scatter its surface's states most.", "method": "Plane-wave PAW DFT in VASP, in r²SCAN, PBEsol, RPBE and PBEsol+SOC, at 450 eV, with the datasets Re, about 11 Å of vacuum and no dipole correction. The structure is r²SCAN's, and in PBEsol and RPBE it's scaled evenly to that method's own bulk volume, without being relaxed again. PBEsol+SOC adds spin–orbit coupling to PBEsol's converged potential, without further self-consistency. The self-consistent run, which gives the work function, has a Gaussian smearing of 0.06 eV, and k-points that span 60 Å or more. In its fixed potential we took the bands and their slopes at 45 k-points in r²SCAN, on a mesh that is 3 times as fine near the Fermi level. Our own script then continued each level linearly across its cell of that mesh, found the chemical potential at 300 K, and averaged the number of open channels over the electrons' energies. The bulk's values are calculated likewise, along the same direction. The nominal diameter and cross-section are those of a cylinder that holds the conductor's atoms at the bulk's mean volume for an atom. The excess energy is at 0 K, over as much of the bulk crystal as its atoms make. 1 fΩ m² is 10⁻¹⁵ Ω m², and one quantum is 77.5 µS.", "structure_found_by": "Of the round cuts of about this diameter through the crystal, we took the one that breaks the fewest bonds for its girth, by a count of bonds and not by DFT. It keeps r²SCAN's bulk lattice along its axis, in the shortest repeat. PBEsol relaxed all its atoms, both as cut and from a shaken start with no symmetry. The shaken one ended no lower, to within 10 meV, so r²SCAN then relaxed the other. Longer repeats and other packings weren't searched, so it needn't be the lowest form, and a real wire might reconstruct or break up. r²SCAN's relaxation has 0.1 eV of smearing, and k-points that span 80 Å or more. With those it also tried a start with parallel moments and one with mixed signs. No moment of 0.1 μB stayed that lowers the cell by 3 meV, so the final runs start with no spin.", "tests": "Our sums gave free electrons' exact conductance within 1% in one, two and three dimensions, but they can miscount at a node or a small gap, usually upwards, unless the mesh there is very fine. Several metals' bulk conductances are within about 1% of those that a second code, our DFT code, gave by another method, and CoSi's and CuAl2's within 3%. A finer mesh moved most tested bulks' by at most about 1%. In six wires, of Cu, Ru, Mo, NiAl, CoSi and NbAs, a cutoff of 600 eV, 5 Å more vacuum or denser k-points in the self-consistent run moved r²SCAN's conductance by at most 1.3%, its excess energy by 0.2% and its work function by 0.09 eV (2%). Two other settings matter more. ", "lab_check": "The conductance hasn't been checked against measurements. The work functions missed our check, on 24 clean faces of ten elements, in films of 1.5 nm or more, against Derry, Kern and Worth's recommended values (as arXiv:1902.07811 quotes them). On average r²SCAN's were 0.28 eV (5.9%) off, PBEsol's 0.20 eV (4.2%) and RPBE's 0.41 eV (8.7%), mostly too low, where our mark was 5%. Their changes between faces were 38 to 43% off, against a mark of 35%, though about 89% had the right sign.", "results": {"r²SCAN": {"ballistic_conductance_along": {"[0001]": {"in_quanta_of_2e2_over_h": 11.5, "per_area_of_the_cross_section_per_fOhm_m2": 0.734, "the_bulk's_per_fOhm_m2": 1.51, "over_the_bulk's": 0.486, "quanta_with_the_chemical_potential_shifted_by_eV": {"-0.2": 13.1, "-0.1": 14.2, "+0.1": 9.94, "+0.2": 10.4}, "conductivity_over_the_bulk's_if_all_states_had_one_lifetime": 0.27}}, "density_of_states_at_the_chemical_potential_per_eV_and_atom_of_the_conductor": 0.884, "the_bulk's_density_of_states": 0.708, "work_function_eV": 4.57, "excess_energy_eV_per_atom": 0.964, "excess_energy_per_nominal_surface_J_m2": 3.27}, "PBEsol": {"lengths_scaled_by": 0.9967, "ballistic_conductance_along": {"[0001]": {"in_quanta_of_2e2_over_h": 12.1, "per_area_of_the_cross_section_per_fOhm_m2": 0.775, "the_bulk's_per_fOhm_m2": 1.54, "over_the_bulk's": 0.505, "quanta_with_the_chemical_potential_shifted_by_eV": {"-0.2": 13.3, "-0.1": 14.4, "+0.1": 9.91, "+0.2": 11.3}, "conductivity_over_the_bulk's_if_all_states_had_one_lifetime": 0.28}}, "density_of_states_at_the_chemical_potential_per_eV_and_atom_of_the_conductor": 1.0, "the_bulk's_density_of_states": 0.742, "work_function_eV": 4.63, "excess_energy_eV_per_atom": 1.017, "excess_energy_per_nominal_surface_J_m2": 3.48}, "RPBE": {"lengths_scaled_by": 1.0086, "ballistic_conductance_along": {"[0001]": {"in_quanta_of_2e2_over_h": 11.7, "per_area_of_the_cross_section_per_fOhm_m2": 0.734, "the_bulk's_per_fOhm_m2": 1.49, "over_the_bulk's": 0.492, "quanta_with_the_chemical_potential_shifted_by_eV": {"-0.2": 13.0, "-0.1": 14.2, "+0.1": 9.95, "+0.2": 11.6}, "conductivity_over_the_bulk's_if_all_states_had_one_lifetime": 0.273}}, "density_of_states_at_the_chemical_potential_per_eV_and_atom_of_the_conductor": 1.0, "the_bulk's_density_of_states": 0.775, "work_function_eV": 4.41, "excess_energy_eV_per_atom": 0.859, "excess_energy_per_nominal_surface_J_m2": 2.87}, "PBEsol+SOC": {"lengths_scaled_by": 0.9967, "ballistic_conductance_along": {"[0001]": {"in_quanta_of_2e2_over_h": 9.91, "per_area_of_the_cross_section_per_fOhm_m2": 0.634, "the_bulk's_per_fOhm_m2": 0.994, "over_the_bulk's": 0.637, "quanta_with_the_chemical_potential_shifted_by_eV": {"-0.2": 9.84, "-0.1": 10.3, "+0.1": 8.88, "+0.2": 8.5}, "conductivity_over_the_bulk's_if_all_states_had_one_lifetime": 0.294}}, "density_of_states_at_the_chemical_potential_per_eV_and_atom_of_the_conductor": 0.842, "the_bulk's_density_of_states": 0.667}}, "agreement_on_the_conductance_per_area": {"[0001]": {"range_across_methods_as_percent_of_their_mean": 20, "it_is": "below the bulk's in every method"}}, "inside_the_wire": {"about": "In r²SCAN. The shares of the conductance along [0001] weigh each state by its projections on the atoms' spheres, which favour d orbitals.", "a_bond_joins_atoms_of_the_ideal_cut_within_A": 3.29, "percent_of_the_bulk's_bonds_lost": 20, "mean_change_in_a_bond's_length_percent": -1.5, "widest_distance_across_between_nuclei_A": 10.8, "percent_of_atoms_that_lost_a_bond": 65, "percent_of_the_conductance_on_those": 71}, "structure_in_r²SCAN": {"repeat_A": [[4.462, 0.0, 0.0]], "currents'_directions": {"[0001]": [1.0, 0.0, 0.0]}, "atoms_A": [["Re", 1.115, 5.625, 9.743], ["Re", 3.346, 4.246, 8.947], ["Re", 3.346, 7.004, 8.947], ["Re", 3.346, 5.625, 11.335], ["Re", 1.115, 4.217, 7.358], ["Re", 1.115, 7.033, 7.358], ["Re", 1.115, 2.855, 9.716], ["Re", 1.115, 8.395, 9.716], ["Re", 3.346, 5.625, 6.577], ["Re", 1.115, 4.264, 12.155], ["Re", 1.115, 6.986, 12.155], ["Re", 3.346, 2.884, 11.325], ["Re", 3.346, 8.366, 11.325], ["Re", 3.346, 8.375, 6.586], ["Re", 3.346, 2.875, 6.586], ["Re", 3.346, 1.517, 8.94], ["Re", 3.346, 9.733, 8.94], ["Re", 1.115, 5.625, 5.052], ["Re", 3.346, 4.266, 13.702], ["Re", 1.115, 1.609, 7.424], ["Re", 1.115, 9.641, 7.424], ["Re", 3.346, 6.984, 13.702], ["Re", 1.115, 1.562, 12.088], ["Re", 1.115, 9.688, 12.088], ["Re", 1.115, 5.625, 14.381], ["Re", 1.115, 8.202, 4.984], ["Re", 1.115, 3.048, 4.984], ["Re", 3.346, 7.065, 4.387], ["Re", 3.346, 4.185, 4.387], ["Re", 1.115, 0.215, 9.89], ["Re", 1.115, 11.035, 9.89], ["Re", 3.346, 0.266, 11.173], ["Re", 1.115, 2.793, 14.354], ["Re", 3.346, 10.983, 11.173], ["Re", 1.115, 8.457, 14.354], ["Re", 3.346, 1.707, 13.668], ["Re", 3.346, 9.543, 13.668]]}, "run_times": ["r²SCAN relaxation of a bulk crystal, in VASP, 2 runs (2 atoms): 23 to 32 s each on 16 vCPUs (AMD EPYC).", "r²SCAN bands of a bulk crystal, in VASP (2 atoms): 216 s on 16 vCPUs (AMD EPYC).", "PBEsol relaxation of a bulk crystal, in VASP, 2 runs (2 atoms): 10 to 29 s each on 16 vCPUs (AMD EPYC).", "PBEsol bands of a bulk crystal, in VASP (2 atoms): 91 s on 16 vCPUs (Intel Xeon).", "RPBE relaxation of a bulk crystal, in VASP, 2 runs (2 atoms): 10 to 31 s each on 16 vCPUs (AMD EPYC, Intel Xeon).", "RPBE bands of a bulk crystal, in VASP (2 atoms): 67 s on 16 vCPUs (AMD EPYC).", "PBEsol bands with spin–orbit coupling of a bulk crystal, in VASP (2 atoms): 320 s on 16 vCPUs (Intel Xeon).", "PBEsol relaxation of a wire, in VASP, 2 runs (37 atoms): 1,076 to 1,125 s each on 32 vCPUs (AMD EPYC).", "r²SCAN relaxation of a wire, in VASP (37 atoms): 2,054 s on 32 vCPUs (AMD EPYC).", "r²SCAN single point of a wire, in VASP, 2 runs (37 atoms): 2,011 to 3,417 s each on 32 vCPUs (AMD EPYC).", "r²SCAN bands of a wire, in VASP (37 atoms): 6,629 s on 32 vCPUs (Intel Xeon).", "r²SCAN single point of a bulk crystal, in VASP (2 atoms): 29 s on 16 vCPUs (AMD EPYC).", "PBEsol bands of a wire, in VASP (37 atoms): 4,941 s on 32 vCPUs (AMD EPYC).", "PBEsol single point of a bulk crystal, in VASP (2 atoms): 17 s on 16 vCPUs (AMD EPYC).", "RPBE bands of a wire, in VASP (37 atoms): 3,070 s on 32 vCPUs (Intel Xeon).", "RPBE single point of a bulk crystal, in VASP (2 atoms): 21 s on 16 vCPUs (Intel Xeon).", "PBEsol bands with spin–orbit coupling of a wire, in VASP (37 atoms): 31,025 s on 32 vCPUs (Intel Xeon)."]}